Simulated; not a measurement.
{"formula": "MnGeP2", "space_group": "I-42d", "property": "a magnetic insulator's quasiparticle gap, and each spin's band edges", "method": {"name": "spin-polarised G₀W₀, starting from the crystal as relaxed in r²SCAN", "program": "VASP 6.6.1; our DFT code", "settings": {"start": "HSE06"}, "as_run": ["G₀W₀ from HSE06, by VASP, on its structure and magnetic order from r²SCAN, with the screening's full dependence on frequency and without spin–orbit coupling or phonons.", "The shifts are those of like states in self-consistent r²SCAN+U, at the edges' k-points and others near them in energy. That run has a U of 4 eV, starts from the collinear filling of the d orbitals, and tries no other."], "by_quantity": ["band gap, least direct gap: G₀W₀ from HSE06", "band gap: G₀W₀ from HSE06 with spin–orbit coupling"], "spin_orbit_shift_from": {"band gap": "r²SCAN+U"}, "in_general": "One step of many-body perturbation theory corrects each spin's band edges, in the ground state's magnetic order. Multiplets and phonons are left out, as is spin–orbit coupling unless named. Against 15 magnets' measured, mostly optical gaps, G₀W₀ from r²SCAN missed by 0.35 eV on average. From HSE06 it was near for Mn²⁺, and otherwise 0.8–1.8 eV too wide. In one more, nearly gapless in r²SCAN, both were far too narrow. VASP calculates every self-energy. Our own scripts extrapolate its results in mesh and basis, carry the basis's effect from state to state by a fit, interpolate between k-points, and add spin–orbit shifts from r²SCAN+U, or else PBEsol+U.", "caveats": ["In tests on several magnets, a second GW code with other pseudopotentials gave gaps up to 0.6 eV wider or narrower, which the stated numerical error doesn't cover."]}, "values": {"band_gap_by_G₀W₀_from_HSE06_in_eV": 2.02, "least_direct_gap_within_one_spin_by_G₀W₀_from_HSE06_in_eV": 2.52, "splitting_of_the_conduction_edge_between_the_spins_by_G₀W₀_from_HSE06_in_eV": 0, "splitting_of_the_valence_edge_between_the_spins_by_G₀W₀_from_HSE06_in_eV": 0, "edges_in_opposite_spins_by_G₀W₀_from_HSE06": false, "band_gap_of_the_HSE06_run_from_which_G₀W₀_starts_in_eV": 1.85, "margin_from_the_conduction_edge_up_to_the_lowest_empty_d_level_by_G₀W₀_from_HSE06_in_eV": 0.86, "band_gap_by_G₀W₀_from_HSE06_with_spin–orbit_coupling_in_eV": 2.0, "splitting_of_the_conduction_edge_between_the_spins_by_G₀W₀_from_HSE06_with_spin–orbit_coupling_in_eV": 0, "margin_from_the_conduction_edge_up_to_the_lowest_empty_d_level_by_G₀W₀_from_HSE06_with_spin–orbit_coupling_in_eV": 0.86}, "structure": {"cell": {"a": 5.578, "c": 10.585}, "sites": [["Mn", "4a", 0, 0, 0], ["Ge", "4b", 0, 0, 0.5], ["P", "8d", 0.2631, 0.25, 0.125]], "relaxed_in": "r²SCAN", "starting_structure": "a calculated one from the Alexandria database"}, "notes_on_the_results": {"notes": ["G₀W₀ from HSE06, by VASP, on its structure and magnetic order from r²SCAN, with the screening's full dependence on frequency and without spin–orbit coupling or phonons.", "Band gap by G₀W₀: 2.02 eV, indirect, from Γ to the zone-boundary point k = (0, 0, 1). The least direct gap is 2.52 eV, at a point near k = (0.19, 0.05, 1). Here k is in the reciprocal axes of the conventional cell.", "By their charge within the atoms' spheres, the states at the top are 36% P p and 19% Mn d, and those at the bottom 22% Mn d, 12% P p and 11% Ge s. At the bottom, most of the charge lies between the spheres. At the k-points that were calculated, the lowest empty level with 35% or more of its charge in d orbitals lies 0.86 eV above the bottom. It has 36% in them, with most on Mn. In HSE06 that margin is 0.86 eV. The bands are mixed, so counting d levels from another share moves G₀W₀'s margin, to 0.27 eV from 30% and 1.74 eV from 50%. In these runs HSE06's own gap is 1.85 eV. The electrons' permittivity ε∞, in the RPA on HSE06's orbitals, is 8.9 on the finest mesh, and 11.6 on the one before. The quasiparticles' weights Z are 0.76 at the top and 0.77 at the bottom.", "Convergence: meshes of 4 and 16 k-points, with the screening and the empty bands cut off at 100 eV, put the two edge states 2.01 eV apart. Extrapolating the mesh changes that by +0.01 eV, and extrapolating the basis by 0.00 eV. These steps are numerical, and only their sum is G₀W₀'s gap. The basis's effect was found by G₀W₀ from r²SCAN+U on a coarse mesh, with cutoffs of up to 350 eV, and carried to these states by a fit on their orbitals. The gap's numerical error is about ±0.12 eV, mostly from the basis.", "With spin–orbit coupling and the spins along c, the gap is 2.00 eV and the lowest empty d level lies 0.86 eV above the bottom. The shifts are those of like states in self-consistent r²SCAN+U, at the edges' k-points and others near them in energy. That run has a U of 4 eV, starts from the collinear filling of the d orbitals, and tries no other."], "on_the_method": {"caveats": ["The gap's numerical error is about ±0.12 eV, mostly from the basis."], "uncertainty_of_the_calculation": {"band gap": "0.12 eV"}}}, "run_times": {"this_calculation": ["Our DFT code, r²SCAN single point with band energies (8 atoms, 245 k-points, bands at 1 k-point, spin-polarised): 18 s on 4 vCPUs (AMD EPYC)."]}}